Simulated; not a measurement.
{"formula": "Sr3Mo2O7", "space_group": "Immm", "property": "electric field gradients and quadrupole couplings", "method": {"name": "r²SCAN+U (U = 2.7 eV on Mo)", "program": "dft", "known_error": "In our tests on 74 crystals, none a known magnet or with a U, 83 quadrupole couplings lay typically 10% from the measured ones, but small ones can be far off, and in four salts with nearly degenerate d orbitals Fe's Mössbauer splittings were mostly 1.6 to 3 times too large."}, "notes": ["The gradients are for atoms at rest. Vzz is the tensor's principal value of largest size. A coupling is the size of eQVzz/h, for the isotope's tabulated quadrupole moment Q (Stone, IAEA, INDC(NDS)-0833, 2021). A site's number counts its element's sites in the structure's order.", "The gradients are those of the magnetic state, whose order, uneven filling of the orbitals or slight distortion can give a site a gradient or an asymmetry that the structure's symmetry forbids. Where it makes a site's atoms differ, the largest is given. An NQR line leaves out the hyperfine field of that order, which would split it.", "The remaining notes are on the crystal's structure and ground state.", "r²SCAN+U can choose the wrong magnetic order, or give one to a crystal that really has none.", "With a U, an order of the d orbitals can distort a crystal far more than it really does."], "caution": "Some of these results are doubtful; see the notes after them.", "structure": {"cell": {"a": 3.899, "b": 4.048, "c": 20.863}, "sites": [["Sr", "2a", 0, 0, 0], ["Sr", "4i", 0, 0, 0.1868], ["Mo", "4i", 0, 0, 0.4016], ["O", "2c", 0.5, 0.5, 0], ["O", "4i", 0, 0, 0.3028], ["O", "4j", 0.5, 0, 0.0974], ["O", "4j", 0.5, 0, 0.4024]], "relaxed_in": "r²SCAN+U (U = 2.7 eV on Mo)", "starting_structure": "a calculated one from the Materials Project"}, "values": {"sites": {"Sr1": {"Vzz_1e21_V_per_m2": -2.24, "asymmetry": 0.53, "isotope": "87Sr", "quadrupole_coupling_size_MHz": 16.5, "highest_NQR_line_MHz": 2.69}, "Sr2": {"Vzz_1e21_V_per_m2": -5.48, "asymmetry": 0.2, "isotope": "87Sr", "quadrupole_coupling_size_MHz": 40.4, "highest_NQR_line_MHz": 6.72}, "Mo": {"Vzz_1e21_V_per_m2": 2.62, "asymmetry": 0.75, "isotope": "95Mo", "quadrupole_coupling_size_MHz": 1.39, "highest_NQR_line_MHz": 0.384}, "O1": {"Vzz_1e21_V_per_m2": 4.26, "asymmetry": 0.79, "Vzz_axis": "along c (towards a neighbouring Mo)", "isotope": "17O", "quadrupole_coupling_size_MHz": 2.64, "highest_NQR_line_MHz": 0.722}, "O2": {"Vzz_1e21_V_per_m2": 1.7, "asymmetry": 0.92, "Vzz_axis": "along c (towards a neighbouring Mo)", "isotope": "17O", "quadrupole_coupling_size_MHz": 1.05, "highest_NQR_line_MHz": 0.282}, "O3": {"Vzz_1e21_V_per_m2": 4.36, "asymmetry": 0.69, "Vzz_axis": "along b (towards a neighbouring Mo)", "isotope": "17O", "quadrupole_coupling_size_MHz": 2.7, "highest_NQR_line_MHz": 0.751}, "O4": {"Vzz_1e21_V_per_m2": 0.66, "asymmetry": 0.16, "Vzz_axis": "along a (towards a neighbouring Mo)", "isotope": "17O", "quadrupole_coupling_size_MHz": 0.411, "highest_NQR_line_MHz": 0.123}}}, "ground_state": {"method": "r²SCAN+U", "program": "dft", "energy_above_hull_meV_per_atom": 19, "magnetic_order": "antiferromagnetic", "kind_of_order_is_decided_in_this_method": false}, "notes_on_the_results": {"notes": ["At O4, a coarser mesh of k-points changes the gradient by 12%.", "By Löwdin's projections, O1's p orbital along the axis of Vzz holds 1.59 electrons, and the two across it 1.71 each on average; O2's p orbital along the axis of Vzz holds 1.62 electrons, and the two across it 1.69 each on average; O3's p orbital along the axis of Vzz holds 1.58 electrons, and the two across it 1.71 each on average. These counts move charge from anions to cations, so they compare only between sites with like neighbours, and to about 0.03 electron. In our tests an imbalance of under 0.2 electron followed the gradient poorly.", "At Sr1, Sr2 and Mo, a coarser mesh of k-points may change the gradient by up to a quarter, or by 0.04 × 10²¹ V/m² where it is small.", "Where the asymmetry is near 1, Vzz's sign and axis say little.", "The remaining notes are on the crystal's structure and ground state.", "The crystal's relaxation began in space group I4/mmm with 12 atoms in the primitive cell, and didn't keep that symmetry.", "Another structure of this formula, one built by analogy in space group P1, lies 18 meV per atom below the crystal.", "The magnetic order is in doubt, since the runs that ranked the orders may have filled the orbitals differently.", "The electrons with a U may settle in several states, and this is the lowest that a search found in this cell.", "The crystal comes out as a metal with its U, which suits insulators: a U favours moments, and an order of charges or orbitals that would open a gap can be missed."]}, "run_times": {"this_property": ["r²SCAN+U single point with electric field gradients, 2 runs (24 atoms, spin-polarised): 39 s (320 k-points) and 51 s (576 k-points) on 16 vCPUs (AMD EPYC).", "r²SCAN+U single point (24 atoms, 320 k-points, spin-polarised): 64 s on 16 vCPUs (Intel Xeon).", "Together these used 41 vCPU-minutes."]}}